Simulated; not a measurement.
{"formula": "Sc2Mn2GeSiC", "space_group": "Cm", "property": "surface energy and work function", "of": {"face": "(0 0 1)", "terminations": ["Ge, with Sc at 0.33 Å beneath it as cut", "Si, with Sc at 0.30 Å beneath it as cut"]}, "method": {"name": "r²SCAN on a slab", "program": "dft", "known_error": "In our r²SCAN tests on four faces of Fe and Ni, work functions were 0.25 to 1.0 eV too low, and Fe's mean surface energy matched measurement; other magnets' are untested."}, "notes": ["The slab was started in the crystal's magnetic order, and no other was tried at the face.", "The surface stress is rough: in our test on one face of a metal, it went from 0.8 to 1.9 N/m with the mesh and the thickness.", "The moments are sizes, for each element's outermost atoms, however deep those lie. Each is within a sphere whose radius is about 0.4 of its atom's shortest bond, so a change in that bond at the face changes the value by that alone.", "The cut breaks 10.5 Sc–Ge (2.86 Å), 10.5 Sc–Si (2.86 Å) and 5.3 Ge–Si (2.44 Å) bonds per nm², for the two new faces together.", "The slab's two sides differ, so its energy and stress are their means, and any pair of numbers is in the order of the terminations.", "The slab is bare and stoichiometric. A learned potential (PET-OMat) chose its cut and starting positions, from which r²SCAN relaxed it, with its middle held. A reconstruction may have been missed, and no other thickness was tried.", "The remaining notes are on the crystal's structure and ground state.", "r²SCAN can give a metal moments that are too large, or that the real one lacks, and can choose the wrong order."], "values": {"mean_surface_energy_J_per_m2": 1.24, "work_function_eV": [4.37, 4.42], "mean_tensile_surface_stress_averaged_over_directions_N_per_m": 2.4, "outer_atoms_move_out_from_slab_middle_A": [{"Ge": 0.11}, {"Si": 0.1}], "moment_within_spheres_of_topmost_atoms_μB": [{"Mn": 2.47}, {"Mn": 2.4}], "their_moment_within_spheres_in_the_crystal_μB": [{"Mn": 2.35}, {"Mn": 2.06}]}, "structure": {"cell": {"a": 10.533, "b": 3.614, "c": 6.738, "beta": 125.88}, "sites": [["Sc", "2a", 0, 0, 0], ["Sc", "2a", 0.1285, 0, 0.5582], ["Mn", "2a", 0.361, 0, 0.1905], ["Mn", "2a", 0.7627, 0, 0.3547], ["Ge", "2a", 0.4268, 0, 0.6178], ["Si", "2a", 0.7077, 0, 0.9451], ["C", "2a", 0.5618, 0, 0.2762]], "relaxed_in": "r²SCAN", "starting_structure": "a calculated one from the Open Quantum Materials Database", "slab": {"atoms": 14, "thickness_A": 10.9, "surface_cell": {"a": 3.61, "b": 5.57, "gamma": 108.9}}}, "ground_state": {"method": "r²SCAN", "program": "dft", "energy_above_hull_meV_per_atom": 24, "magnetic_order": "ferrimagnetic"}, "run_times": {"this_property": ["The learned potential PET-OMat, first guess at the structure, which DFT may not use (7 atoms): 11 s on 4 vCPUs (AMD EPYC).", "The learned potential PET-OMat, screening and relaxations of candidate slabs, 3 runs (at most 96 atoms): from 31 s (1 face) to 2.8 min (13 faces) on 16 vCPUs, summing to 3.9 min.", "r²SCAN relaxation in a fixed cell, 3 runs (spin-polarised, cell with vacuum): from 38 s (14 atoms, 100 k-points, 5 steps) to 2.2 min (42 atoms, 30 k-points, 6 steps) on 16 vCPUs (AMD EPYC), summing to 3.6 min.", "r²SCAN single point, 6 runs (spin-polarised): from 50 s (14 atoms, 225 k-points, cell with vacuum) to 2.5 min (42 atoms, 63 k-points, cell with vacuum) on 16 vCPUs, summing to 12 min.", "Together these used 5.1 vCPU-hours.", "These runs were for 3 cuts of its faces together."]}}